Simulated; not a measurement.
{"formula": "Zr2CuZn6", "space_group": "P-3m1", "property": "orbital make-up of the electronic states", "method": {"name": "r²SCAN, with Löwdin's projections of the states", "program": "our DFT code", "known_error": "In our tests on 61 crystals, our DFT code and VASP agreed within 0.05 eV on a centre and 1 point on a share nine times in ten, but another choice of orbitals often changes a share by 10 to 60% of itself, and typically moves a centre by 0.1 eV, or by 0.3 for an early metal's d and 0.7 for a metal's p."}, "notes": ["Our DFT code projects the states on free atoms' orbitals, made orthogonal by Löwdin's method, and our own script averages over energy, so counts and shares are approximate.", "A shell's centre is the mean energy of the middle 80% of its filled states, over all its element's atoms, and its marks are the means around their 10% and 90% points. Its count includes its share of the bonds, so a formally empty shell has one too.", "In our tests against measurement (in arXiv:1505.05245 and arXiv:2007.11150), r²SCAN put the d states of Zn and Cd 1.6 to 3.2 eV too high.", "Energies are from the Fermi level, and states are counted down to −12 eV, or −17 for Zr 4d and Zn 3d. A shell may have gaps between its marks, so its centre is a mean and needn't be a level. Weight in a distant band can pull a mark far out, and the centre too.", "Densities of states are of both spins, and are converged to about 5%, except beside narrow peaks and in dips. Those at the Fermi level are averaged over about 0.1 eV, so beside a steep edge they take in its tail."], "caution": "Some of these results are doubtful; see the notes after them.", "structure": {"cell": {"a": 5.42, "c": 5.534}, "sites": [["Zr", "2d", "1/3", "2/3", 0.1349], ["Cu", "1a", 0, 0, 0], ["Zn", "6i", 0.1758, 0.8242, 0.6746]], "relaxed_in": "r²SCAN", "starting_structure": "a calculated one from the Alexandria database"}, "values": {"filled_shells": {"Zr 4d": {"electrons_per_atom": 3.6, "centre_eV": -1.63, "lower_mark_eV": -5.6, "upper_mark_eV": -0.2}, "Cu 3d": {"electrons_per_atom": 9.8, "centre_eV": -3.29, "lower_mark_eV": -4.1, "upper_mark_eV": -2.5}, "Zn 3d": {"electrons_per_atom": 10.0, "centre_eV": -7.46, "lower_mark_eV": -8.0, "upper_mark_eV": -6.9}}, "states_at_the_fermi_level_per_eV_per_atom": 0.5, "mean_states_per_eV_per_atom_in_ranges_from_the_fermi_level": {"−1.5 to 0 eV": 0.56, "−0.3 to 0 eV": 0.6, "0 to 0.3 eV": 0.52, "0 to 1.5 eV": 0.37}, "shares_at_the_fermi_level_percent": {"Zr 4d": 54, "Cu 3d": 3, "Zn 3d": 2, "the rest": 41}, "states_at_the_fermi_level_per_eV_per_atom_of_its_element": {"Zr 4d": 1.2, "Cu 3d": 0.15, "Zn 3d": 0.012}}, "ground_state": {"method": "r²SCAN", "program": "our DFT code", "energy_above_hull_meV_per_atom": 56, "magnetic_order": "none"}, "notes_on_the_results": {"notes": ["Within 1.5 eV of the Fermi level the density of states, per eV and atom and averaged over about 0.1 eV, is highest (0.76) at −0.35 eV. It stays above half of that from −2.08 to +0.83 eV, which reaches beyond those 1.5 eV. Within 1.5 eV of the Fermi level it is lowest (0.19) at +1.35 eV.", "The rest of the states lies in shells that aren't named, such as most elements' outer s, or in no orbital, as between the atoms. At the Fermi level it is so large that the named shells are a poor description. Most metals' empty p shells aren't projected on, so their neighbours' counts and shares take in part of that weight."]}, "run_times": {"this_property": ["Our DFT code, r²SCAN single point with density of states (9 atoms, 448 k-points, 2,352-point k-mesh for the density of states): 18 s on 16 vCPUs (AMD EPYC)."]}}